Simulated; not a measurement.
{"formula": "GaAl3As4", "space_group": "P-43m", "property": "point defect", "of": {"defect": "Eu on Ga's site"}, "method": {"name": "HSE06 supercell at one k-point, with the atoms held where r²SCAN left them after a search in PBEsol, and corrected for its size", "program": "VASP 6.6.1, with our DFT code for the band gap and the permittivities, and pydefect 0.10.1 for the correction", "known_error": "Levels of a 4f shell weren't checked against measurement, but in r²SCAN Eu's lay 1.1 and 2.9 eV nearer the valence band, in two crystals, than an empirical model of spectra puts them."}, "notes": ["Each charge's spin was set by Hund's rule. An electron that might trap itself beside it wasn't sought.", "The remaining notes are on the crystal's structure and ground state.", "The gap in r²SCAN is typically 20 to 30% too narrow, by our tests."], "caution": "Some of these results are doubtful; see the notes after them.", "values": {"stable_charges": null, "transition_levels": null}, "structure": {"cell": {"a": 5.677}, "sites": [["Ga", "1a", 0, 0, 0], ["Al", "3c", 0, 0.5, 0.5], ["As", "4e", 0.2504, 0.2504, 0.2504]], "relaxed_in": "r²SCAN", "starting_structure": "an ordered model of a disordered alloy, made by putting other elements into a structure from the Materials Project or the Crystallography Open Database and relaxing it with the learned potential PET-OMat"}, "ground_state": {"method": "r²SCAN", "program": "our DFT code", "energy_above_hull_meV_per_atom": 3, "magnetic_order": "none"}, "notes_on_the_results": {"notes": ["Charges from +2 to −2 were calculated, in a supercell of 48 atoms whose images lie 9.8 Å apart. There, at one mean-value k-point, away from Γ, VASP relaxed 15 defect structures with PBEsol, and then, with r²SCAN, the best at each charge that the defect held. A relaxation stops, often at its first step in the second functional, once it is predicted to gain under 4 meV more in the first or 8 meV in the second, and that gain is counted. One that runs out of steps may have up to 50 meV left. The size correction (after Kumagai and Oba) uses a static permittivity of 11.0.", "VASP then ran HSE06 on three of the defect's structures and on the perfect cell, with the atoms held. Those are the states that were stable in r²SCAN or might become so, and the hybrid hasn't tested any other charge. The valence-band top is the perfect cell's highest level, moved by r²SCAN's step from its k-point to the true top, and the gap of 1.9 eV is HSE06's by our DFT code.", "Its levels in HSE06 aren't settled, since not every run finished soundly.", "Counting from the valence-band top, the study from r²SCAN's energies, in the same gap, has (0/−1) at 0.88 eV.", "These further numbers aren't settled. HSE06 has only a state at a charge of −1, and so no level."]}, "run_times": {"this_property": ["Our DFT code, r²SCAN single point (8 atoms, 54 k-points): 6 s on 4 vCPUs (AMD EPYC).", "Our DFT code, HSE06 single point with band energies (8 atoms, 54 k-points, bands at 1 k-point): 14 s on 16 vCPUs (AMD EPYC).", "Our DFT code, r²SCAN single point with band energies (8 atoms, 5×5×5 k-mesh, bands at 4 k-points): 4 s on 4 vCPUs (AMD EPYC).", "Our DFT code, r²SCAN DFPT Γ-point phonons, permittivity and Born charges with their ground state (8 atoms, 5×5×5 k-mesh, 5×5×5 k-mesh for the density and further k-points of its own for the field's response): 24 s on 16 vCPUs (AMD EPYC).", "pydefect, finite-size charge corrections, 18 runs: 2 to 3 s each on 4 vCPUs (AMD EPYC), summing to 44 s.", "Its runs, timed or not, include those on the perfect crystal, and the semilocal search for the defect's structures."]}}